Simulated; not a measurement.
{"formula": "MgTi2O5", "space_group": "Cmc2_1", "property": "effective masses", "method": {"name": "r²SCAN without spin–orbit coupling or phonons, as the bare bands' conductivity masses, averaged over each edge's carriers at 300 K", "program": "The DFT code and BoltzTraP2 26.3.1", "known_error": "In our tests against HSE06 with spin–orbit coupling, r²SCAN's mean masses were 8% off for the electrons of 12 semiconductors and 13% off for the holes of nine, which were mostly too light."}, "notes": ["A carrier's mass is the harmonic mean over directions.", "The distance to the next band is the least at one k-point, among the states within 0.1 eV of the edge.", "Values are capped at 50 mₑ. A heavier mass is only rough, and the interpolation's noise can make it far too light.", "Coordinates of k are in the reciprocal axes of the conventional cell.", "The remaining notes are on the crystal's structure and ground state.", "In a wide-gap oxide of Ti, V, Nb, Ta, Mo or W, the gap in r²SCAN is typically 0 to 15% below the measured edge of absorption, by our tests."], "values": {"electron_mass_mₑ": 2.3, "electron_masses_by_direction_mₑ": {"along a": 1.0, "along c": 3.1, "along b": "over 50"}, "electron_density_of_states_mass_mₑ": 4.3, "effective_density_of_conduction_states_at_300_K_per_cm3": 2.2e+20, "conduction_bottom_at": "Γ", "distance_to_the_next_conduction_band_eV": 0.08, "hole_mass_mₑ": 2.7, "hole_masses_by_direction_mₑ": {"along c": 1.6, "along b": 3.0, "along a": 6.2}, "hole_density_of_states_mass_mₑ": 4.9, "effective_density_of_valence_states_at_300_K_per_cm3": 2.7e+20, "valence_top_at": "near k = (0.24, 0, 0)", "distance_to_the_next_valence_band_eV": 0.07}, "structure": {"cell": {"a": 3.742, "b": 9.848, "c": 9.85}, "sites": [["Mg", "4a", 0, 0.1438, 0], ["Ti", "4a", 0, 0.1348, 0.3787], ["Ti", "4a", 0, 0.1852, 0.6824], ["O", "4a", 0, 0.043, 0.8141], ["O", "4a", 0, 0.0482, 0.5527], ["O", "4a", 0, 0.2539, 0.1974], ["O", "4a", 0, 0.2935, 0.5129], ["O", "4a", 0, 0.3186, 0.8549]], "relaxed_in": "r²SCAN", "starting_structure": "a calculated one from the Materials Project"}, "ground_state": {"method": "r²SCAN", "program": "dft", "energy_above_hull_meV_per_atom": 23, "magnetic_order": "none"}, "notes_on_the_results": {"notes": ["Electrons, whose edge lies at Γ: 1.01 mₑ along a, 3.11 along c and 71 along b, with a harmonic mean of 2.26. Their density-of-states mass, with all bands and valleys, is 4.26 mₑ. At the edge's own wavevector, the next band lies 0.36 eV higher. Among the states within 0.1 eV of the edge, that vertical distance falls to about 0.08 eV.", "The remaining notes are on the crystal's structure and ground state.", "The crystal lies 23 meV per atom above another structure of this formula, one from the Materials Project in space group Cmcm."]}, "run_times": {"this_property": ["r²SCAN single point with band energies, 2 runs (16 atoms, 48 k-points): 8 s (bands at 2 k-points) and 17 s (bands at 68 k-points) on 4 vCPUs (AMD EPYC).", "r²SCAN single point with band energies, 4 runs (16 atoms, 48 k-points): from 14 s (bands at 248 k-points) to 20 s (bands at 320 k-points) on 16 vCPUs (AMD EPYC), summing to 67 s.", "BoltzTraP2, band interpolation and Boltzmann transport (16 atoms, 9 bands, 566 irreducible k-points): 11 s on 4 vCPUs (Intel Xeon).", "Together these used 20 vCPU-minutes."]}}